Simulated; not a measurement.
{"formula": "LaTa3O9", "space_group": "Pnma", "property": "point defect", "of": {"defect": "interstitial Ta"}, "method": {"name": "HSE06 supercell at one k-point, with the atoms held where r²SCAN left them after a search in PBEsol, and corrected for its size", "program": "VASP 6.6.1, with our DFT code for the band gap and the permittivities, and pydefect 0.10.1 for the correction", "known_error": "This sort of defect wasn't checked systematically, but donors' levels deeper than 0.1 eV were 0.3 eV from measured ones on average, and anion vacancies' 0.5 eV."}, "notes": ["Charges from +5 to +1 were calculated, in a supercell of 104 atoms whose images lie 10.1 Å apart. There, at one mean-value k-point, away from Γ, VASP relaxed 13 defect structures with PBEsol, and then, with r²SCAN, the best at each charge that the defect held. A relaxation stops, often at its first step in the second functional, once it is predicted to gain under 4 meV more in the first or 8 meV in the second, and that gain is counted. One that runs out of steps may have up to 50 meV left. The size correction (after Kumagai and Oba) uses a static permittivity taken as 30 to over 200 by axis. In our DFT code's perturbation theory with r²SCAN a polar vibration is too near zero in frequency to fix the permittivity, and that vibration is taken as real and very soft.", "Only its likeliest places were calculated, so a lower one may have been missed. Only the nearest neighbours are listed, so longer bonds may be left out.", "In such a compound of Ta, HSE06's gap may be too wide as well as too narrow, and the levels' depths err with it.", "The remaining notes are on the crystal's structure and ground state.", "In a wide-gap oxide of Ti, V, Nb, Ta, Mo or W, the gap in r²SCAN is typically 0 to 15% below the measured edge of absorption, by our tests."], "caution": "Some of these results are doubtful; see the notes after them.", "structure": {"cell": {"a": 6.589, "b": 7.685, "c": 12.528}, "sites": [["La", "4c", 0.0486, 0.25, 0.5231], ["Ta", "4a", 0, 0, 0], ["Ta", "8d", 0.2188, 0.0022, 0.2836], ["O", "4c", 0.1918, 0.25, 0.3186], ["O", "4c", 0.2938, 0.25, 0.7959], ["O", "4c", 0.4364, 0.25, 0.5204], ["O", "8d", 0.0271, 0.0327, 0.1565], ["O", "8d", 0.0899, 0.017, 0.6657], ["O", "8d", 0.2165, 0.5278, 0.4568]], "relaxed_in": "r²SCAN", "starting_structure": "a measured one from the Crystallography Open Database"}, "values": {"host_band_gap_eV": 4.29, "stable_charges": null, "transition_levels": [{"charges": "+5/+3", "above_valence_band_eV": 2.83, "below_conduction_band_eV": 1.47}, {"charges": "+3/+2", "above_valence_band_eV": null, "below_conduction_band_eV": null}, {"charges": "+2/+1", "above_valence_band_eV": null, "below_conduction_band_eV": null}, {"charges": "+1/0", "above_valence_band_eV": null, "below_conduction_band_eV": null}]}, "ground_state": {"method": "r²SCAN", "program": "our DFT code", "energy_above_hull_meV_per_atom": 0, "magnetic_order": "none"}, "notes_on_the_results": {"notes": ["VASP then ran HSE06 on four of the defect's structures and on the perfect cell, with the atoms held. Those are the states that were stable in r²SCAN or might become so, with any other spin that lay lowest in PBEsol but that neither of the two could hold, and the hybrid hasn't tested any other charge. The valence-band top is the perfect cell's highest level, moved by r²SCAN's step from its k-point to the true top, and the gap of 4.3 eV is HSE06's by our DFT code. These values leave out spin–orbit coupling, which narrows the ground state's gap by 0.03 eV.", "As the Fermi level rises through the gap, the defect's charge seems to go from +5 to +3, then +2, then +1, then 0. (+5/+3) lies 2.83 eV above the valence-band top and 1.47 eV below the conduction-band bottom. It takes more than one electron at once, but there the charge +4 lies 0.08 eV higher, so near that a negative U isn't shown. (+3/+2) isn't settled: at a charge of +2, its electron might trap itself in so polar a crystal, and no distortion that would trap it was calculated. (+2/+1) isn't settled: at a charge of +2, its electron might trap itself in so polar a crystal, and no distortion that would trap it was calculated. (+1/0) isn't settled: at a charge of +1, a further electron may well be held like the one before it, but this method can't show by how much. It isn't known whether the defect can turn negative.", "Counting from the valence-band top, the study from r²SCAN's energies, in the same gap, has (+5/+3) at 2.82 eV; (+3/+2) not settled; (+2/+1) not settled; (+1/0) not settled. Not all of that study's levels are settled.", "At a charge of +3, it has 7 O at 2.02 to 2.22 Å. At a charge of +5, it has 7 O at 1.92 to 2.11 Å.", "Where Ta has a partly filled d or f shell, its levels are less sure, since its structures and spins come from semilocal functionals, and a hybrid too can misplace such a shell. At a charge of +5 the correction for the cell's size is 1.5 eV. It takes the charge as a point, and hasn't been tested here at so high a charge, so what rests on that state is less sure than usual.", "Another form of this crystal is 4 meV per atom lower, so this one may be unstable to a distortion that this supercell can't hold."]}, "run_times": {"this_property": ["Our DFT code, r²SCAN single point (52 atoms, 18 k-points): 13 s on 16 vCPUs (AMD EPYC).", "Our DFT code, HSE06 single point (52 atoms, 8 k-points): 3.9 min on 16 vCPUs (AMD EPYC).", "Our DFT code, r²SCAN single point with band energies (52 atoms, 32 k-points, bands at 4 k-points): 14 s on 16 vCPUs (AMD EPYC).", "Our DFT code, r²SCAN DFPT Γ-point phonons, permittivity and Born charges with their ground state (52 atoms, 18 k-points, further k-points of its own for the field's response): 5.3 min on 16 vCPUs (AMD EPYC).", "Our DFT code, r²SCAN DFPT Γ-point phonons with their ground state (52 atoms, 72 k-points): 11 min on 16 vCPUs (AMD EPYC).", "pydefect, finite-size charge corrections, 21 runs: 2 to 5 s each on 4 vCPUs (AMD EPYC), summing to 74 s.", "Its runs, timed or not, include those on the perfect crystal, and the semilocal search for the defect's structures."]}}